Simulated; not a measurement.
{"formula": "Au2SnF8", "space_group": "P-1", "property": "refractive index and optical absorption", "method": {"name": "r²SCAN+rVV10 by independent particles, moved to HSE06's gap, without excitons, local fields, phonons or spin–orbit coupling", "program": "dft", "known_error": "In our tests on 54 crystals with direct gaps over 1.2 eV, it missed the refractive index measured below the gap by 3% on average, while Abbe numbers were about a quarter too high, and absorption near the edge was often only half the measured."}, "notes": ["Local fields would lower the index and the absorption most for light polarised perpendicular to its layers. In our tests on four layered semiconductors, that index less the one within the layers was 0.2 to 0.6 too high, so a large birefringence may be half the real one, and a small one many times too small or of the wrong sign. If p, d or f levels of Au form a band edge, spin–orbit coupling mixes them, which can brighten a weak or forbidden transition, though not one that parity forbids, and can shrink the spread between polarisations.", "If this gap lies between the filled and the empty d levels of Au, excitations within that shell can absorb light far below it.", "Coordinates of k are in the reciprocal axes of the conventional cell.", "The remaining notes are on the crystal's structure and ground state.", "In our tests on compounds of Rh, Ir, Pd, Pt or Au with oxygen or a halogen, the gap in r²SCAN+rVV10 was typically 30 to 50% narrower than HSE06's, which may itself be too wide.", "With spin–orbit coupling a gap in r²SCAN+rVV10 is usually too narrow, so it needn't be nearer the real one than the gap without."], "caution": "Some of these results are doubtful; see the notes after them.", "structure": {"cell": {"a": 5.031, "b": 5.66, "c": 6.013, "alpha": 93.98, "beta": 107.46, "gamma": 104}, "sites": [["Au", "2i", 0.244, 0.6529, 0.582], ["Sn", "1a", 0, 0, 0], ["F", "2i", 0.1958, 0.7604, 0.8882], ["F", "2i", 0.2004, 0.2378, 0.8541], ["F", "2i", 0.3129, 0.5629, 0.2979], ["F", "2i", 0.3356, 0.0833, 0.3023]], "relaxed_in": "r²SCAN+rVV10", "starting_structure": "a calculated one from the Alexandria database"}, "values": {"refractive_index_at_long_wavelengths": 1.84, "electronic_permittivity": 3.45, "refractive_index_at_589_nm": 1.93, "refractive_index_at_589_nm_by_polarisation": {"at 30° from b": 1.63, "at 22° from c": 1.86, "at 40° from a": 2.29}, "birefringence_at_long_wavelengths": 0.502, "birefringence_at_589_nm": 0.661, "abbe_number": 11, "onset_of_direct_absorption_at_1_per_μm_eV": 3.14, "onset_above_band_gap_eV": 0.03, "onset_of_direct_absorption_at_10_per_μm_eV": 3.17, "direct_absorption_at_589_nm_per_μm": 0, "efficiency_of_an_ideal_solar_cell_0.5_μm_thick_by_direct_absorption_percent": 3.2}, "ground_state": {"method": "r²SCAN+rVV10", "program": "dft", "energy_above_hull_meV_per_atom": 23, "magnetic_order": "none"}, "notes_on_the_results": {"notes": ["Every transition is moved up by 1.18 eV, which makes the least direct gap 3.14 eV, as in HSE06. The band gap in HSE06 is 3.11 eV, and without phonons nothing is absorbed between the two.", "The transition across r²SCAN+rVV10's least direct gap, at a point near k = (0.4, 0.13, −0.55), is weak: its Kane energy 2|p|²/m is 0.19 eV, as a mean over polarisations. No transition at that point up to 3.0 eV higher has a mean Kane energy of 1 eV. But absorption is strong just above that gap, so the transition across the least direct gap doesn't describe the edge.", "Some polarisation reaches 1 per μm at 3.14 eV, and at 3.23 eV all of them do, a spread of 0.09 eV.", "Up to 10 eV, the mean ε₂, smoothed, has peaks of 2.4 at 3.3 eV, 4.3 at 4.9 eV, 2.3 at 5.8 eV and 2.2 at 6.9 eV.", "The mean indices, the absorption, its onsets and the efficiency are from n and k averaged over the three principal polarisations, whose permittivities are the eigenvalues of the complex tensor. The electronic permittivity is the mean of those eigenvalues in the static limit, and so needn't be the mean index squared.", "Sunlight (AM1.5G) offers 1.3 mA/cm² above the band gap of 3.11 eV, of which a film 500 nm thick on a mirror, with no reflection at its front, absorbs 1.2. With only the radiative loss of a perfect absorber with that gap, a film's efficiency would be 3.2%.", "Spin–orbit coupling, which is left out, narrows the least direct gap by 0.08 eV, and may move the onsets by as much.", "The onsets share the error of HSE06's gap. In our one test on a compound with trivalent Cu, Ag or Au, the mixed-valent AgO, HSE06's gap was a few tenths of an eV narrower than the measured one. But that measurement is probably of its wider, direct gap, so the test may show no error. HSE06 often overstates other metals' gaps between d levels."]}, "run_times": {"this_property": ["HSE06 single point with band energies (11 atoms, 75 k-points, bands at 6 k-points): 68 s on 16 vCPUs (AMD EPYC).", "r²SCAN+rVV10 single point with independent-particle optics (11 atoms, 120 k-points, 34 empty bands): 15 min on 4 vCPUs (Intel Xeon).", "r²SCAN+rVV10 single point with independent-particle optics (11 atoms, 120 k-points, 1 k-point for the optics, 17 empty bands): 8 s on 16 vCPUs (AMD EPYC).", "Together these used 80 vCPU-minutes."]}}